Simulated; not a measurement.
{"formula": "Ti2Pd2AlSb", "space_group": "I-42d", "property": "point defect", "of": {"defect": "Ti vacancy"}, "method": {"name": "r²SCAN supercell at one k-point, searched from several starting structures in PBEsol, corrected for its size, and set against HSE06's band edges", "program": "VASP 6.6.1, with our DFT code for the band edges and the permittivity, and pydefect 0.10.1 for the correction"}, "notes": ["Charges from +4 to −4 were calculated, in a supercell of 60 atoms whose images lie 11.4 Å apart. There, at one mean-value k-point, away from Γ, VASP relaxed 24 defect structures with PBEsol, and then, with r²SCAN, the best at each charge that the defect held. A relaxation stops, often at its first step in the second functional, once it is predicted to gain under 4 meV more in the first or 8 meV in the second, and that gain is counted. One that runs out of steps may have up to 50 meV left. The size correction (after Kumagai and Oba) uses a static permittivity of 27 to 28 by axis.", "The remaining notes are on the crystal's structure and ground state.", "In an intermetallic compound, boride, carbide or silicide of a transition metal, the gap in r²SCAN can be too wide as well as too narrow."], "caution": "Some of these results are doubtful; see the notes after them.", "structure": {"cell": {"a": 6.075, "c": 12.145}, "sites": [["Ti", "8c", 0, 0, 0.2448], ["Pd", "8d", 0.2383, 0.25, 0.125], ["Al", "4a", 0, 0, 0], ["Sb", "4b", 0, 0, 0.5]], "relaxed_in": "r²SCAN", "starting_structure": "a calculated one from the Open Quantum Materials Database"}, "values": {"host_band_gap_eV": 0.86, "stable_charges": [1, 0, -1, -2, -3, -4], "further_charges_may_be_stable": true, "transition_levels": [{"charges": "+1/0", "above_valence_band_eV": null, "below_conduction_band_eV": null}, {"charges": "0/-1", "above_valence_band_eV": 0.4, "below_conduction_band_eV": 0.46}, {"charges": "-1/-2", "above_valence_band_eV": 0.55, "below_conduction_band_eV": 0.31}, {"charges": "-2/-3", "above_valence_band_eV": 0.59, "below_conduction_band_eV": 0.27}, {"charges": "-3/-4", "above_valence_band_eV": 0.75, "below_conduction_band_eV": 0.11}], "formation_energy_with_fermi_level_at_valence_band_top_eV": {"+1": null, "0": 2.89, "-1": 3.29, "-2": 3.84, "-3": 4.43, "-4": 5.19}, "formation_energy_with_fermi_level_in_mid_gap_eV": 2.86, "growth_for_these_energies": {"favours_the_defect": "most", "chemical_potentials_from_elements_at_0_K_eV": {"Ti": -0.52}, "in_equilibrium_with": ["the phases into which the crystal would decompose, in its place", "solid PdAl from the Materials Project", "solid Pd₂TiAl from the Materials Project", "solid Ti₁₀PdSb₅ (structure by analogy)", "solid Ti₃Pd₄Sb₄ from OQMD"]}, "unpaired_electrons": {"+1": null, "0": null, "-1": null, "-2": null, "-3": 1, "-4": 0}, "capture_of_a_carrier": {"charge_before": 0, "captures": "electron", "zero_phonon_line_eV": 0.46, "relaxation_energy_eV": 0.05, "mean_phonon_energy_meV": null, "huang_rhys_factor": null, "classical_barrier_to_nonradiative_capture_eV": null, "emission_peak_if_radiative_eV": 0.41, "emission_width_at_300_K_eV": 0.13}}, "ground_state": {"method": "r²SCAN", "program": "our DFT code", "energy_above_hull_meV_per_atom": 59, "magnetic_order": "none"}, "notes_on_the_results": {"notes": ["Aligned by the mean electrostatic potential, HSE06's valence-band top lies 0.18 eV below r²SCAN's, and its conduction-band bottom level with r²SCAN's, whose gap is 0.68 eV with the supercell's settings. These values leave out spin–orbit coupling, which narrows the ground state's gap by 0.03 eV. Unless it is said below, a deep level stays put while those edges move, so its depth changes by that edge's shift.", "At a charge of +2 and +1 the hole has a wide orbital made of the band's own states, so that hole's energy is counted from the valence-band top, and moves with it from r²SCAN to HSE06. It isn't clear whether one of its orbitals shifts with a band edge from r²SCAN to HSE06, which leaves its donor level (between 0.46 and 0.86 eV below the conduction-band bottom) and its level (+2/+1) unsettled.", "At a charge of 0, its 4 nearest Pd (at first 2.55 to 2.71 Å away) move by under 0.05 Å on average, its 3 nearest Al (at first 2.97 to 3.04 Å away) move about 0.05 Å outwards, and its 3 nearest Sb (at first 3.04 to 3.10 Å away) move about 0.05 Å inwards. At a charge of −1, with one unpaired electron and 52% of the atoms' spin on three Ti, its 4 nearest Pd (at first 2.55 to 2.71 Å away) move about 0.05 Å outwards, its 3 nearest Al (at first 2.97 to 3.04 Å away) move by under 0.05 Å on average, and its 3 nearest Sb (at first 3.04 to 3.10 Å away) move about 0.05 Å inwards. At a charge of +1, with one unpaired electron and 43% of the atoms' spin on three Ti, its 4 nearest Pd (at first 2.55 to 2.71 Å away) move about 0.05 Å inwards, its 3 nearest Al (at first 2.97 to 3.04 Å away) move about 0.1 Å outwards, and its 3 nearest Sb (at first 3.04 to 3.10 Å away) move by under 0.05 Å on average. At a charge of +2, with two unpaired electrons and 62% of the atoms' spin on six Ti, its 4 nearest Pd (at first 2.55 to 2.71 Å away) move about 0.05 Å inwards, its 3 nearest Al (at first 2.97 to 3.04 Å away) move about 0.05 Å outwards, and its 3 nearest Sb (at first 3.04 to 3.10 Å away) move by under 0.05 Å on average. At a charge of −2, its 4 nearest Pd (at first 2.55 to 2.71 Å away) move about 0.1 Å outwards, its 3 nearest Al (at first 2.97 to 3.04 Å away) move by under 0.05 Å on average, and its 3 nearest Sb (at first 3.04 to 3.10 Å away) move about 0.1 Å inwards.", "These energies put the crystal 59 meV per atom above its competing phases of other formulas, so it is taken as level with them, which narrows the chemical potentials' range or fixes them.", "At a charge of 0 the defect can capture an electron from the conduction-band bottom, which frees 0.46 eV. The atoms then move, by 1.8 amu^½ Å in mass-weighted distance, and give 0.05 eV to phonons, so the emission peaks at 0.41 eV. They relax too little within the cell for the phonons' energy to be told from noise, but by a classical estimate the band is 0.13 eV wide at half its height at 300 K. As it came, that energy is 23 meV, for a Huang–Rhys factor of 2.4, which is only for information. The two states' parabolas cross 0.76 eV up, which is the classical barrier to capture without light. Any error in HSE06's gap passes into these energies. With so little relaxation the barrier can't be told from noise either. In our tests in GaN, this method's emission peaks were 0.15 to 0.9 eV too low.", "The spin isn't settled, since with no unpaired electrons the charge of +2 lies only about 0.09 eV higher than with two; and with three unpaired electrons the charge of +1 lies only about 0.04 eV higher than with one; and with two unpaired electrons the charge of 0 lies only about 0.12 eV higher than with none; and with three unpaired electrons the charge of −1 lies only about 0.11 eV higher than with one; and with two unpaired electrons the charge of −2 lies only about 0.11 eV higher than with none. This method has missed carriers that trap themselves on low-spin Co in its oxides, so it may miss one on Pd here, and a level near a band edge may in truth be deeper. That near the conduction-band bottom, and at so high a charge, (−2/−3) and (−3/−4) may not lie in the gap at all, given the error of the correction for the cell's size.", "The energy at a charge of +2 turns on whether one of its orbitals shifts with a band edge from r²SCAN to HSE06, so neither that nor its levels are settled. Whether a charge more positive than +1 is stable isn't known, since that turns on an energy that this method can't give.", "These numbers aren't settled, and are only for information. With the Fermi level at the valence-band top, the formation energy came out at 2.70 eV at a charge of +4, 2.56 eV at +3, 2.50 eV at +2 and 2.67 eV at +1. Counted from the valence-band top, the runs put the level (+2/+1) at 0.17 eV and the level (+1/0) at 0.22 eV.", "No growth is in equilibrium with so unstable a crystal. Its own atoms' chemical potentials are on average 0.06 eV higher than those that are used, and one element's may be many times that, which would shift the formation energies, but not the levels.", "The charges −1, −2 and −3 are stable by 0.08 eV at most, which is within this method's error, so they may not all be stable. Its structure at a charge of −3 and −4 isn't described here, and may differ by bonds that are broken or made. Each charge's spin was chosen at a k-point that splits degenerate levels, and in PBEsol unless another came close there, so a higher one may be the true one."], "on_the_method": {"known_error": "This sort of defect wasn't checked systematically, but donors' levels deeper than 0.1 eV were 0.4 eV from measured ones on average, and anion vacancies' 0.6 eV; formation energies were 0.5 eV off for Schottky and Frenkel pairs, nearly all in halides, and a like calculation of neutral oxygen vacancies was 0.8 eV off."}}, "run_times": {"this_property": ["Our DFT code, r²SCAN single point (12 atoms, 75 k-points): 6 s on 4 vCPUs (AMD EPYC).", "Our DFT code, HSE06 single point with band energies (12 atoms, 75 k-points, bands at 2 k-points): 3.9 min on 16 vCPUs (Intel Xeon).", "Our DFT code, r²SCAN single point with band energies (12 atoms, 75 k-points, bands at 4 k-points): 15 s on 4 vCPUs (Intel Xeon).", "Our DFT code, r²SCAN DFPT Γ-point phonons, permittivity and Born charges with their ground state (12 atoms, 200 k-points, further k-points of its own for the field's response): 2.5 min on 16 vCPUs (Intel Xeon).", "pydefect, finite-size charge corrections, 34 runs: 1 to 3 s each on 4 vCPUs (AMD EPYC), summing to 73 s.", "Its runs, timed or not, include those on the perfect crystal, and any on an element, but not those behind its hull of competing phases."]}}